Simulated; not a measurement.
{"formula": "Y8GeSi3Te4", "space_group": "R-3m", "property": "relaxed structure and formation energy", "method": {"name": "r²SCAN+rVV10", "program": "dft"}, "notes": ["A learned potential took the relaxation's first steps, and DFT finished it. No distortion of lower symmetry was looked for, except any that an order of spins or orbitals brings, so the crystal may be unstable against one.", "The values with spin–orbit coupling rest on a further run, with no atom moved. All the others leave it out.", "The hull is built from a list of measured and predicted phases of these elements, in the same method. Most of those were relaxed by a learned potential and then loosely by DFT, which in a few left the potential's cell as it was.", "In our tests the cohesive energies of 22 transition metals missed by 0.4 eV per atom on average, and a compound carries its elements' errors in proportion.", "The states at the Fermi level are averaged over about 0.1 eV.", "A label such as Y1 counts that element's sites, in the structure's order.", "Our list of phases has no other structure of this formula, so none was compared."], "values": {"formation_energy_eV_per_atom": -1.339, "energy_above_hull_meV_per_atom": 13, "cohesive_energy_eV_per_atom": 5.29, "band_gap_eV": 0.0, "states_at_fermi_level_per_eV_per_atom": 0.12, "unenhanced_sommerfeld_coefficient_mJ_per_K2_per_mol_of_atoms": 0.28, "density_g_per_cm3": 5.24, "volume_Å3_per_atom": 27.31, "magnetic_order": "none", "formation_energy_with_spin_orbit_eV_per_atom": -1.336, "band_gap_with_spin_orbit_eV": 0.0, "states_at_fermi_level_with_spin_orbit_per_eV_per_atom": 0.12, "dimensions_of_bonding": 3, "is_polar": false, "nearest_neighbours_Å": {"Y–Ge": 2.89, "Y–Si": 2.89, "Y–Te": 3.14}, "neighbours": {"Y1": "3 Si at 2.89 Å and 3 Te at 3.15 Å", "Y2": "2 Si at 2.89 Å, 1 Ge at 2.89 Å and 3 Te (1 at 3.14 and 2 at 3.15 Å)", "Ge": "6 Y at 2.89 Å [octahedron, angles 86 to 94°]", "Si": "6 Y at 2.89 Å [octahedron, angles 86 to 94°]", "Te1": "6 Y at 3.14 Å [TeY₆ octahedron, angles 84 to 96°]", "Te2": "6 Y at 3.15 Å [TeY₆ octahedron, angles 84 to 96°]"}, "shortest_distances_of_other_pairs_Å": {"Y–Y": 3.94}, "lowest_mixture_of_other_formulas": [{"formula": "Y3SiTe2", "space_group": "Fddd", "share_of_atoms": 0.562, "formation_energy_eV_per_atom": -1.46, "structure_is_by_analogy": true}, {"formula": "Y2GeTe", "space_group": "R-3m", "share_of_atoms": 0.25, "formation_energy_eV_per_atom": -1.43, "structure_is_from": "Alexandria"}, {"formula": "YSi", "space_group": "Cmcm", "share_of_atoms": 0.188, "formation_energy_eV_per_atom": -0.925, "structure_is_from": "the Materials Project"}], "energy_above_that_mixture_meV_per_atom": 13}, "structure": {"cell": {"a": 8.439, "c": 21.252}, "sites": [["Y", "6c", 0, 0, 0.2604], ["Y", "18h", 0.1664, 0.8336, 0.5937], ["Ge", "3a", 0, 0, 0], ["Si", "9e", 0.5, 0, 0], ["Te", "3b", 0, 0, 0.5], ["Te", "9d", 0.5, 0, 0.5]], "relaxed_in": "r²SCAN+rVV10", "before_relaxation": {"source": "a calculated one from the Alexandria database", "space_group": "R-3m", "cell": {"a": 8.464, "c": 21.33}, "sites": [["Y", "6c", 0, 0, 0.2605], ["Y", "18h", 0.1661, 0.8339, 0.5937], ["Ge", "3a", 0, 0, 0], ["Si", "9e", 0.5, 0, 0], ["Te", "3b", 0, 0, 0.5], ["Te", "9d", 0.5, 0, 0.5]]}}, "notes_on_the_results": {"notes": ["Through its 3 Te, each Y shares edges with 3 Y, and corners with 9 Y (Y–Te–Y 84 to 180°). That count leaves out Ge and Si.", "The formation energy is relative to hcp Y (ferromagnetic in r²SCAN+rVV10, unlike the real metal; the moments lower that metal by about 40 meV per Y atom), diamond Ge, diamond Si and trigonal Te.", "No lower state came from starting with parallel spins.", "It has no gap, as the valence and conduction bands overlap, by at least 0.28 eV.", "With spin–orbit coupling it has no gap, as the valence and conduction bands overlap by at least 0.28 eV. Without it there is none, as they overlap by at least 0.28 eV. The two overlaps come from different k-points, so a change in them needn't all be the coupling's."], "on_the_method": {"known_error": "On compounds with a large volume per atom in our tests, it missed measured formation enthalpies by 0.06 eV per atom and volumes by 1.7% on average. Its competing phases and elements may have used any of our builds. Put on one zero, their energies agreed within 0.13 meV per atom in nine of ten, but about one magnetic run in fifty ended in another state."}}, "run_times": {"relaxation_and_ground_state": ["The learned potential PET-MAD, first guess at the structure, which DFT may not use (16 atoms): 9 s on 4 vCPUs (Intel Xeon).", "r²SCAN+rVV10 single point, 2 runs (16 atoms): 15 s (3×3×3 k-mesh, spin-polarised) and 15 s (108 k-points, light settings) on 4 vCPUs (AMD EPYC).", "r²SCAN+rVV10 single point, 4 runs (16 atoms): from 9 s (108 k-points, spin-polarised, light settings) to 17 s (8×8×8 k-mesh) on 16 vCPUs (AMD EPYC), summing to 46 s.", "r²SCAN+rVV10 relaxation, 2 runs (16 atoms): 10 s (50 k-points, 5 steps) and 40 s (8×8×8 k-mesh, 4 steps) on 16 vCPUs (AMD EPYC).", "r²SCAN+rVV10 single point with band energies, 4 runs (16 atoms, 5×5×5 k-mesh): from 13 s (bands at 54 k-points) to 23 s (bands at 191 k-points) on 16 vCPUs (AMD EPYC), summing to 68 s.", "r²SCAN+rVV10 single point with density of states (16 atoms, 50 k-points, 400-point k-mesh for the density of states): 15 s on 16 vCPUs (AMD EPYC).", "r²SCAN+rVV10+SOC single point with density of states (16 atoms, 50 k-points, 400-point k-mesh for the density of states): 2.8 min on 16 vCPUs (AMD EPYC).", "r²SCAN+rVV10+SOC single point with band energies (16 atoms, 50 k-points, bands at 11 k-points): 21 s on 16 vCPUs (AMD EPYC).", "Together these used 1.7 vCPU-hours."]}}